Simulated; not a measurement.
{"formula": "Sc2TiZn3", "space_group": "P4/mmm", "property": "plasma frequency and Fermi velocity", "method": {"name": "r²SCAN", "program": "The DFT code and BoltzTraP2 26.3.1", "known_error": "In our tests on 28 metals, its plasma frequencies missed the measured ones by 13% in the median and were mostly too high, most of all in the magnets Fe and FeSn, at 1.7 and 2.6 times the measured."}, "notes": ["BoltzTraP2 interpolated the bands from 3166 irreducible k-points. The sums over the Fermi surface are at 300 K, without spin–orbit coupling, averaged over magnetic domains. The plasma frequency is Drude's, unscreened. All electrons are taken to have one mean free path λ, which isn't calculated. Correlations that make electrons heavier are left out.", "These are the figures of the magnetic order that is given, and can change much with that order.", "The remaining notes are on the crystal's structure and ground state.", "r²SCAN can give a metal moments that are too large, or that the real one lacks, and can choose the wrong order."], "caution": "The crystal's structure or ground state is in some doubt; see the notes after the results.", "values": {"plasma_frequency_eV": 3.31, "rms_fermi_velocity_1e5_m_per_s": 3.75, "resistivity_times_mean_free_path_1e-16_ohm_m2": 17.6, "lowest_plasma_frequency_eV": 3.0, "highest_plasma_frequency_eV": 3.46, "resistivity_times_mean_free_path_along_best_axis_1e-16_ohm_m2": 16.5, "resistivity_times_mean_free_path_along_worst_axis_1e-16_ohm_m2": 20.2}, "structure": {"cell": {"a": 3.3, "c": 9.598}, "sites": [["Sc", "2g", 0, 0, 0.3244], ["Ti", "1a", 0, 0, 0], ["Zn", "1d", 0.5, 0.5, 0.5], ["Zn", "2h", 0.5, 0.5, 0.1507]], "relaxed_in": "r²SCAN", "starting_structure": "a calculated one from the Alexandria database"}, "ground_state": {"method": "r²SCAN", "program": "dft", "energy_above_hull_meV_per_atom": 21, "magnetic_order": "antiferromagnetic"}, "notes_on_the_results": {"notes": ["The plasma frequency is 3.46 eV in the ab plane and 3.00 along c, with a root mean square of 3.31. On their own k-mesh, these sums have 0.52 states per eV and atom at the Fermi level.", "The resistivity times λ is 16.5 × 10⁻¹⁶ Ω m² in the ab plane and 20.2 along c, with a harmonic mean of 17.6.", "The remaining notes are on the crystal's structure and ground state.", "In its magnetic order, a distortion strains the crystal by up to 0.2%, which is averaged out in the structure that is given."]}, "run_times": {"this_property": ["r²SCAN single point with band energies, 12 runs (12 atoms, 440 k-points, spin-polarised): from 18 s (bands at 79 k-points) to 80 s (bands at 1,056 k-points) on 16 vCPUs (AMD EPYC), summing to 9.0 min.", "BoltzTraP2, band interpolation and Boltzmann transport, 4 runs (12 atoms, 16 bands): from 4 s (79 irreducible k-points) to 11 s (1,166 irreducible k-points) on 4 vCPUs (AMD EPYC), summing to 26 s.", "BoltzTraP2, band interpolation and Boltzmann transport (12 atoms, 16 bands, 3,166 irreducible k-points): 47 s on 32 vCPUs (AMD EPYC).", "Together these used 2.9 vCPU-hours."]}}